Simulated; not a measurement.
{"formula": "HfZrPd2", "space_group": "P4/mmm", "property": "plasma frequency and Fermi velocity", "method": {"name": "r²SCAN", "program": "The DFT code and BoltzTraP2 26.3.1", "known_error": "In our tests on 28 metals, its plasma frequencies missed the measured ones by 13% in the median and were mostly too high, most of all in the magnets Fe and FeSn, at 1.7 and 2.6 times the measured."}, "notes": ["BoltzTraP2 interpolated the bands from 270 irreducible k-points. The sums over the Fermi surface are at 300 K, without spin–orbit coupling. The plasma frequency is Drude's, unscreened. All electrons are taken to have one mean free path λ, which isn't calculated. Correlations that make electrons heavier are left out."], "caution": "The crystal's structure or ground state is in some doubt; see the notes after the results.", "values": {"plasma_frequency_eV": 6.45, "rms_fermi_velocity_1e5_m_per_s": 5.57, "resistivity_times_mean_free_path_1e-16_ohm_m2": 6.77, "lowest_plasma_frequency_eV": 6.42, "highest_plasma_frequency_eV": 6.51, "resistivity_times_mean_free_path_along_best_axis_1e-16_ohm_m2": 6.67, "resistivity_times_mean_free_path_along_worst_axis_1e-16_ohm_m2": 6.83}, "structure": {"cell": {"a": 4.716, "c": 3.302}, "sites": [["Hf", "1a", 0, 0, 0], ["Zr", "1c", 0.5, 0.5, 0], ["Pd", "2e", 0, 0.5, 0.5]], "relaxed_in": "r²SCAN", "starting_structure": "a calculated one from the Alexandria database"}, "ground_state": {"method": "r²SCAN", "program": "dft", "energy_above_hull_meV_per_atom": 97, "magnetic_order": "none"}, "notes_on_the_results": {"notes": ["The plasma frequency is 6.42 eV in the ab plane and 6.51 along c, with a root mean square of 6.45. On their own k-mesh, these sums have 0.94 states per eV and atom at the Fermi level.", "The resistivity times λ is 6.83 × 10⁻¹⁶ Ω m² in the ab plane and 6.67 along c, with a harmonic mean of 6.77.", "The remaining notes are on the crystal's structure and ground state.", "Another structure of this formula, one from OQMD in space group Amm2, lies 96 meV per atom below the crystal."]}, "run_times": {"this_property": ["r²SCAN single point with band energies, 3 runs (4 atoms, 588 k-points): from 12 s (bands at 110 k-points) to 19 s (bands at 320 k-points) on 4 vCPUs (Intel Xeon), summing to 43 s.", "BoltzTraP2, band interpolation and Boltzmann transport, 2 runs (4 atoms, 4 bands): 6 s (110 irreducible k-points) and 8 s (270 irreducible k-points) on 4 vCPUs (AMD EPYC).", "Together these used 3.8 vCPU-minutes."]}}